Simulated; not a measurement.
{"formula": "La2ZrZn", "space_group": "P4mm", "property": "electric field gradients and quadrupole couplings", "method": {"name": "r²SCAN", "program": "dft", "known_error": "These runs use the DFT code's usual PAW data, as the ground state did."}, "notes": ["The gradients are for atoms at rest. Vzz is the tensor's principal value of largest size. A coupling is the size of eQVzz/h, for the isotope's tabulated quadrupole moment Q (Stone, IAEA, INDC(NDS)-0833, 2021). A site's number counts its element's sites in the structure's order.", "The gradients are those of the magnetic state, whose order, uneven filling of the orbitals or slight distortion can give a site a gradient or an asymmetry that the structure's symmetry forbids. Where it makes a site's atoms differ, the largest is given. An NQR line leaves out the hyperfine field of that order, which would split it."], "caution": "Some of these results are doubtful; see the notes after them.", "structure": {"cell": {"a": 3.558, "c": 8.585}, "sites": [["La", "1a", 0, 0, 0], ["La", "1b", 0.5, 0.5, 0.3234], ["Zr", "1a", 0, 0, 0.5978], ["Zn", "1b", 0.5, 0.5, 0.7569]], "relaxed_in": "r²SCAN", "starting_structure": "a calculated one from the Alexandria database"}, "values": {"sites": {"La1": {"Vzz_1e21_V_per_m2": -3.94, "asymmetry": 0.0, "Vzz_axis": "along c (towards a neighbouring Zr)", "isotope": "139La", "quadrupole_coupling_size_MHz": 19.6, "highest_NQR_line_MHz": 4.21}, "La2": {"Vzz_1e21_V_per_m2": -6.21, "asymmetry": 0.0, "Vzz_axis": "along c (towards a neighbouring Zn)", "isotope": "139La", "quadrupole_coupling_size_MHz": 30.9, "highest_NQR_line_MHz": 6.63}, "Zr": {"Vzz_1e21_V_per_m2": 7.49, "asymmetry": 0.0, "isotope": "91Zr", "quadrupole_coupling_size_MHz": 31.9, "highest_NQR_line_MHz": 9.56}, "Zn": {"Vzz_1e21_V_per_m2": -1.0, "asymmetry": 0.0, "isotope": "67Zn", "quadrupole_coupling_size_MHz": 2.95, "highest_NQR_line_MHz": 0.884}}}, "ground_state": {"method": "r²SCAN", "program": "dft", "energy_above_hull_meV_per_atom": 106, "magnetic_order": "antiferromagnetic", "kind_of_order_is_decided_in_this_method": false}, "notes_on_the_results": {"notes": ["At Zr and Zn, a coarser mesh of k-points may change the gradient by up to a quarter, or by 0.04 × 10²¹ V/m² where it is small.", "The remaining notes are on the crystal's structure and ground state.", "DFT often gives a metal weak moments that the real one lacks, so this one's may not be real."]}, "run_times": {"this_property": ["r²SCAN single point with electric field gradients (8 atoms, 1,944 k-points, spin-polarised): 2.6 min on 16 vCPUs (Intel Xeon).", "r²SCAN single point with electric field gradients on a coarser k-mesh as a check (8 atoms, 900 k-points, spin-polarised): 3.0 min on 4 vCPUs (Intel Xeon).", "Together these used 54 vCPU-minutes."]}}